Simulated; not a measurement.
{"formula": "Mg2MnSbO6", "space_group": "P1", "property": "electronic permittivity and Born charges", "method": {"name": "HSE06 perturbation theory, with the ions held, on the structure from r²SCAN+U (U = 1.7 eV on Mn), in its magnetic order", "program": "dft", "known_error": "In our tests of HSE06 on 15 magnetic insulators, beside four in which it gave no value or didn't finish, the electronic permittivity was typically 6% from the measured one, and no crystal's mean error was much over 10%, except in two compounds of Eu, whose values were 20 and 51% too high."}, "notes": ["The indices and the reflectance, at normal incidence, hold well below the gap and above the vibrations, and the polarisability is by Clausius and Mossotti's relation. A single permittivity is a mean over directions, and the single index and the reflectance follow from the mean electronic permittivity. The principal indices are listed lowest first, and the birefringence is their spread.", "Tensors have x along a and y in the plane of a and b, and a Born tensor is that of the atom at its site's listed position, with a row for each direction of the field. An element's sites are numbered in the structure's order.", "The structure's stability wasn't tested in HSE06.", "The values leave out spin–orbit coupling.", "The remaining notes are on the crystal's structure and ground state.", "In our tests on oxides, the gap in r²SCAN with a U missed measured ones by 0.5 eV on average, and was about as often too wide as too narrow.", "r²SCAN+U can choose the wrong magnetic order, or give one to a crystal that really has none."], "caution": "Some of these results are doubtful; see the notes after them.", "values": {"electronic_permittivity": 3.98, "refractive_index": 1.99, "principal_refractive_indices": [1.908, 2.029, 2.043], "birefringence": 0.135, "reflectance_below_the_gap": 0.11, "electronic_polarisability_Å3_per_formula_unit": 12.6, "electronic_permittivity_tensor": [[4.07, 0.12, -0.09], [0.12, 3.81, 0.2], [-0.09, 0.2, 4.05]], "born_charges_e": [{"site": "Mg1", "mean": 2.09, "tensor": [[2.14, -0.14, -0.02], [0.18, 2.12, -0.17], [-0.03, 0.03, 2.01]]}, {"site": "Mg2", "mean": 2.08, "tensor": [[2.05, 0.21, -0.02], [-0.13, 2.2, 0.12], [-0.06, -0.08, 2.0]]}, {"site": "Mn", "mean": 3.48, "tensor": [[3.63, 0.76, -0.1], [-0.28, 3.2, 0.33], [-0.27, 0.3, 3.63]]}, {"site": "Sb", "mean": 5.06, "tensor": [[5.29, -0.95, -0.04], [0.7, 4.61, 0.47], [0.23, 0.44, 5.28]]}, {"site": "O1", "mean": -2.14, "tensor": [[-2.35, 0.33, 0.65], [0.3, -1.85, -0.44], [0.7, -0.5, -2.22]]}, {"site": "O2", "mean": -2.16, "tensor": [[-2.35, -0.43, -0.77], [-0.44, -1.95, -0.55], [-0.68, -0.58, -2.17]]}, {"site": "O3", "mean": -2.16, "tensor": [[-2.19, -0.31, -0.75], [-0.37, -1.98, -0.36], [-0.95, -0.35, -2.31]]}, {"site": "O4", "mean": -2.17, "tensor": [[-2.51, 0.45, 0.93], [0.33, -1.83, -0.26], [0.94, -0.17, -2.15]]}, {"site": "O5", "mean": -2.02, "tensor": [[-1.85, 0.04, 0.2], [-0.1, -2.23, 0.36], [0.27, 0.48, -1.98]]}, {"site": "O6", "mean": -2.07, "tensor": [[-1.85, 0.04, -0.08], [-0.19, -2.29, 0.5], [-0.16, 0.43, -2.07]]}]}, "structure": {"cell": {"a": 5.055, "b": 5.168, "c": 5.387, "alpha": 62.7, "beta": 89.8, "gamma": 61.85}, "sites": [["Mg", "1a", 0, 0, 0], ["Mg", "1a", 0.489, 0.0121, 0.4915], ["Mn", "1a", 0.2791, 0.4364, 0.8679], ["Sb", "1a", 0.7853, 0.427, 0.3775], ["O", "1a", 0.0717, 0.2542, 0.1622], ["O", "1a", 0.1757, 0.2538, 0.6681], ["O", "1a", 0.4016, 0.5271, 0.1578], ["O", "1a", 0.5609, 0.5343, 0.6638], ["O", "1a", 0.6958, 0.8909, 0.1874], ["O", "1a", 0.8801, 0.9565, 0.654]], "relaxed_in": "r²SCAN+U (U = 1.7 eV on Mn)", "starting_structure": "a calculated one from the Alexandria database"}, "ground_state": {"method": "r²SCAN+U", "program": "dft", "energy_above_hull_meV_per_atom": 30, "magnetic_order": "antiferromagnetic"}, "notes_on_the_results": {"notes": ["Where the gap without exact exchange is narrow or closed, as it is here, HSE06's electronic permittivity can be far off.", "The remaining notes are on the crystal's structure and ground state.", "Learned potentials relaxed some other structures of this formula and put them higher, and DFT didn't calculate them, so one may still be lower."]}, "run_times": {"this_property": ["HSE06 single point (20 atoms, 24 k-points, spin-polarised): 4.5 min on 16 vCPUs (Intel Xeon).", "HSE06 DFPT permittivity and Born charges with their ground state (20 atoms, 24 k-points, spin-polarised): 11 min on 32 vCPUs (Intel Xeon).", "Together these used 7.0 vCPU-hours."]}}